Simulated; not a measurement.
{"property": "capture of carriers at a defect's level", "host": "bixbyite In₂O₃", "formula": "In2O3", "space_group": "Ia-3", "defect": "C on a site of O next to an interstitial F", "symbol": "C_O–F_i", "level": "(+3/+2)", "method": "Every value is calculated by DFT, and not measured, in our plane-wave PAW DFT code. Each is under its method's name: the screened hybrid HSE06; DD-r²SCAN, which is r²SCAN with a share of 1/ε∞ = 0.232 of unscreened exact exchange; the middle-range hybrid HISS; or plain r²SCAN, whose gap is too narrow. The cell has 160 sites, on r²SCAN's lattice, with one mean-value k-point and smooth cutoffs centred on 510 eV (HSE06 and HISS) and 570 eV (DD-r²SCAN and r²SCAN). Each charge's start came from a search of many sites, shapes and spins in r²SCAN and HSE06, on an earlier build. HSE06 relaxed those starts. To find two states that a downhill path joins, one charge's structure is then given the other charge and relaxed. Each method relaxed both states at those spins, and followed each along the line through the minima, with closed shells kept unpolarised. Lower electronic states were searched for at both minima's structures, and not at the other points. The points take a looser SCF tolerance than the default, which moved a test's energy by under 0.2 meV. Where the carrier leaves its orbital on the defect, the difference of the two curves is extended as a straight line. Levels have Kumagai and Oba's correction (Phys. Rev. B 89, 195205), and count from that method's own band edges. The ions beyond the cell are added, as a second vibration that a point charge displaces, to the relaxation energies, Huang–Rhys factors, light, barriers and cross-sections. Cross-sections follow Alkauskas, Yan and Van de Walle (Phys. Rev. B 90, 075202), on each method's anharmonic curves. All take HSE06's electron–phonon coupling with the bands within 26 meV of the edge, uncorrected for the cell's charge, and a point charge's Sommerfeld factor at HSE06's harmonic mean mass. That analysis is by our own code. There is no spin–orbit coupling, dispersion term, vibrational entropy or narrowing of the gap by vibrations.", "lab_check": {"result": "This kind missed most of the marks that were set before it was compared with measurements. Only its levels passed. The figures are HSE06's, mostly for Si, Ge and GaN, and no gate oxide or silicon nitride was checked.", "levels": "Passed in HSE06 and DD-r²SCAN, and missed in the other two. 55 of 57 were found, and missed by 0.13 eV on average (10% of the gap), and by up to 0.67. DD-r²SCAN's missed by 0.13, HISS's by 0.18 and r²SCAN's by 0.28. Differences within a host missed by 0.14 eV, which is 90% of their mean size, though those over 0.2 eV had the right sign in 93% of pairs. The only three in oxides (Ga₂O₃ and ZnO) were all about 0.4 eV too shallow (34 to 71% of their depth). HSE06's gaps of GaN and AlN are 8% too narrow, and the other hybrids' 5 to 16% too wide. Oxides' gaps may be further off.", "relaxation_energies": "Missed. 20 were too large by 0.17 eV on average (53% of the measured mean), as an offset and not a factor, and the other hybrids' were larger still. In GaN about 0.07 eV of that comes from how the measured ones are defined. Changes within a host were good to 28%, and those over 0.1 eV had the right sign in 96% of pairs. Ten phonon energies were 37% too low, largely as they leave out the ions beyond the cell.", "light": "Missed. All 16 energies were too low, by 0.45 eV on average (17%; DD-r²SCAN's missed by 12% and HISS's by 11%) and by up to 1.3 in ZnO, though changes over 0.2 eV within a host all had the right sign. Ten widths in GaN were within 11% on average, but their order was unreliable.", "cross_sections": "Missed badly. 30 of 44 got a value. The 16 that release under three times their relaxation energy were off by a median factor of 10, and by up to 10⁵. The other 14 were off by a median factor of about 6,000, and by up to 10¹⁰ or more, nearly all too low, as were all 7 at attractive centres.", "barriers": "Missed. The cross-sections' own had a value for only 11, which missed by 0.02 eV on average, or as much as their size. Of the 16 classical barriers on the curves, 8 were under 0.1 eV, and the rest were 0.12 to 2.3 eV. So a high barrier or a small cross-section here doesn't show that the real capture is slow."}, "known_error": "A random sample, of 69 levels of 25 defects, was repeated in HSE06 in a cell about twice as large, at one k-point. In gaps over 2 eV the levels moved by 0.3% of the gap on average, the relaxation energies by 1.5% of their mean and the barriers by 5% of theirs. In narrower gaps those were 1.3%, 7% and 27%, the last mostly in a few cases. Cross-sections typically moved under twofold, but at worst by over 10⁵ (in Ge). By the later, fuller set of those repeats, about one in nine distances between the minima, and one in seven Huang–Rhys factors, moved by 10% or more. Searching 26 crossings in all coordinates changed their barriers by about 20% of their mean, and lowered 5 by over 0.1 eV. In a small cell, VASP's HSE06 repeated 172 sums of the two relaxation energies to 0.3% of their mean in the wider gaps, and to 0.5% in the narrower. In one more it ended in another electronic state, and was 55% higher. A barrier that rests on an extended curve is rough. Searching 61 defects again, with three times the random moves, found a lower state at 7 of their 183 stable charges (4%).", "definitions": "Q is the mass-weighted distance along the straight line from the higher charge's minimum (x = 0) to the lower's (x = 1). A charge's relaxation energy is its energy at the other's structure above its own minimum. Its phonon energy is from the cell's curvature along Q about that minimum, and its Huang–Rhys factor counts the phonons in its relaxation. A barrier on the curves is the least classical energy at which the two states meet, with the carrier at its band's edge. Tunnelling or a crossing off the line can make a real activation energy far lower, and a repulsive centre's field adds to it. Marcus's is (released − λ)²/4λ, for the mean relaxation energy λ, where the two are within twofold. A capture is inverted if it releases more than the final charge's relaxation energy. Light's energies are vertical ones, between the level and that band's edge. They're given where they lie in the gap and both charges keep the carrier on the defect, and don't show that it glows. A width is at half height, for a Gaussian. It takes one vibration along the line for all those in the cell, and so is narrower than they would give wherever soft and stiff ones both take part. A cross-section is for direct capture by many phonons alone, into one final structure, and is the coefficient over √(3kT/m), with the density-of-states mass. It leaves out capture through excited or hydrogen-like states, other vibrations, Auger capture and light, so a real one can be far larger. The carrier is taken to be in its band, though many oxides trap holes by themselves. A host's atom between the sites, with an empty site beside it, has sometimes just swung aside by about 1 Å, with its bonds whole. A small v is a vacancy.", "notes_with_values_in_HSE06_unless_they_name_another_method": ["In this host HSE06 traps a hole with no defect, about 0.12 eV from its band's edge. So a defect binds one only by as much as its level is deeper than that.", "Some of these results are doubtful; see the notes after them."], "band_gap_eV": {"HSE06": 2.6, "DD-r²SCAN": 3.52, "HISS": 3.55, "r²SCAN": 1.67}, "level_above_valence_band_eV": {"HSE06": 3.66, "DD-r²SCAN": 4.01, "HISS": 4.22, "r²SCAN": 2.67}, "distance_between_the_minima_u½Å": {"HSE06": 8.86, "DD-r²SCAN": 8.75, "HISS": 8.87, "r²SCAN": 8.81}, "longest_move_of_an_atom_Å": {"HSE06": 1.05, "DD-r²SCAN": 1.04, "HISS": 1.09, "r²SCAN": 1.02}, "part_of_each_relaxation_energy_from_ions_beyond_the_cell_eV": 0.22, "states": [{"charge": 3, "net_spin_μB": 0, "structure_in_HSE06": "One F lies 0.57 Å from a 4-fold site of O, with 3 In at 2.17 to 2.24 Å, 1 C at 2.55 Å and 3 O at 2.59 to 2.65 Å. One C lies between the sites, with 2 O at 1.27 to 1.29 Å and 1 In at 2.15 Å. One O lies between the sites, with 1 C at 1.27 Å, 1 O at 2.18 Å, 2 In at 2.24 to 2.40 Å and 1 F at 2.59 Å. A 4-fold site of O is empty, 3.06 Å from the F, 2.24 Å from the C and 1.00 Å from the O.", "relaxation_energy_eV": {"HSE06": 3.04, "DD-r²SCAN": 3.08, "HISS": 3.35, "r²SCAN": 2.57}, "phonon_energy_meV": {"HSE06": 67, "DD-r²SCAN": 67, "HISS": 68, "r²SCAN": 64}, "Huang_Rhys_factor": {"HSE06": 45.0, "DD-r²SCAN": 46.0, "HISS": 49.0, "r²SCAN": 40.0}}, {"charge": 2, "net_spin_μB": 1, "structure_in_HSE06": "One F lies 0.71 Å from a 4-fold site of O, with 1 C at 2.13 Å, 3 In at 2.14 to 2.37 Å and 3 O at 2.59 to 2.75 Å. One C lies between the sites, with 1 O at 1.22 Å and 2 In at 2.20 to 2.54 Å. Those two atoms are 2.13 Å apart. Of the host's other atoms, these have drawn apart: In–O from 2.23 to 2.94 Å.", "relaxation_is_a_rough_one_from_an_extended_curve_in": "HSE06, DD-r²SCAN, HISS and r²SCAN", "relaxation_energy_eV": {"HSE06": 2.7, "DD-r²SCAN": 3.1, "HISS": 3.0, "r²SCAN": 1.58}, "phonon_energy_meV": {"HSE06": 38, "DD-r²SCAN": 38, "HISS": 41, "r²SCAN": 34}, "Huang_Rhys_factor": {"HSE06": 68.0, "DD-r²SCAN": 78.0, "HISS": 71.0, "r²SCAN": 43.0}}], "electron_capture": {"reaction": "C_O–F_i(+3) + e⁻ → C_O–F_i(+2)", "centre": "attractive", "energy_released_eV": {"HSE06": -1.06, "DD-r²SCAN": -0.49, "HISS": -0.67, "r²SCAN": -1.0}, "barrier_rests_on_an_extended_curve_in": "HSE06, DD-r²SCAN, HISS and r²SCAN", "Marcus's_barrier_eV": {"HSE06": 1.34, "DD-r²SCAN": 1.04, "HISS": 1.17, "r²SCAN": 1.14}, "absorbed_light_that_frees_the_carrier_eV": {"HSE06": 1.98, "DD-r²SCAN": 2.59, "HISS": 2.68, "r²SCAN": 1.57}, "doubts_on_the_cross_section": "The coupling along the line is very weak, as it is where symmetry forbids it, so other vibrations, or a band just past the edge, may carry the capture. An attractive centre often captures much faster through its hydrogen-like states.", "direct_multiphonon_cross_section_at_300_K_cm²": {"HSE06": "under 1e-24", "DD-r²SCAN": "under 1e-24", "HISS": "under 1e-24", "r²SCAN": "under 1e-24"}, "in_HSE06": {"coupling_eV_per_u½Å": 0.0029, "coupling_taken_at": "C_O–F_i(+2)", "Sommerfeld_factor_at_300_K": 22.0}}, "hole_capture": {"reaction": "C_O–F_i(+2) + h⁺ → C_O–F_i(+3)", "centre": "repulsive", "energy_released_eV": {"HSE06": 3.66, "DD-r²SCAN": 4.01, "HISS": 4.22, "r²SCAN": 2.67}, "barrier_on_the_curves_eV": {"r²SCAN": 0.0}, "Marcus's_barrier_eV": {"HSE06": 0.05, "DD-r²SCAN": 0.07, "HISS": 0.09, "r²SCAN": 0.04}, "emitted_light_eV": {"HSE06": 0.62, "DD-r²SCAN": 0.93, "HISS": 0.86, "r²SCAN": 0.09}, "its_width_at_0_K_eV": {"HSE06": 0.42, "DD-r²SCAN": 0.44, "HISS": 0.46}, "doubts_on_the_cross_section": "In HSE06, DD-r²SCAN and HISS the curves cross close to the minimum at which the coupling was taken, where a coupling that is linear in the move vanishes, so the cross-section may be off tenfold or more, mostly by being too small. A point charge overstates the repulsion of so heavy or weakly screened a carrier.", "direct_multiphonon_cross_section_at_300_K_cm²": {"HSE06": "under 1e-24", "DD-r²SCAN": "under 1e-24", "HISS": "under 1e-24"}, "in_HSE06": {"coupling_eV_per_u½Å": 0.0061, "coupling_taken_at": "C_O–F_i(+2)", "Sommerfeld_factor_at_300_K": 2.3e-10}}, "agreement_between_methods": {"the_level_lies": {"outside the gap": "HSE06, DD-r²SCAN, HISS and r²SCAN"}, "the_lower_barrier_on_the_curves_is": {"the hole's": "HSE06, DD-r²SCAN, HISS and r²SCAN"}, "the_electron's_capture_is": {"not inverted": "HSE06, DD-r²SCAN, HISS and r²SCAN"}, "the_hole's_capture_is": {"inverted": "HSE06, DD-r²SCAN, HISS and r²SCAN"}, "range_of_λ_among_the_hybrids_as_percent_of_its_mean": 10}, "atoms_in_HSE06": {"orbital_that_takes_the_carrier": "By Löwdin's projections at x = 0.78 and one k-point, which can make like atoms differ, it has 43% on C1 (mostly p), 19% on O1 (mostly p), 7% on In3 (mostly s) and 6% on O2 (mostly p), and 3% on the half of the atoms that is furthest from the defect.", "bonds_and_near_distances_that_change_most_Å_from_+3_to_+2": ["O2–C1 1.289 → 2.700", "In3–C1 2.970 → 2.204", "In7–O1 3.067 → 2.518", "In8–O2 2.599 → 2.146", "O2–In1 2.590 → 2.155", "In3–O1 2.236 → 2.648"], "columns": "atom | place at x = 0, in Å from the defect's middle | move to x = 1, in Å | moments at x = 0 and 1, in μB | Bader charges likewise", "nearest_atoms": ["F1 | 0.45 -1.82 -0.49 | -0.11 -0.08 -0.03 | 0.00 0.02 | -0.81 -0.79", "C1 | 0.86 0.39 0.72 | -0.43 -0.19 -0.94 | 0.00 0.40 | 1.30 0.65", "O1 | -0.17 0.65 0.01 | -0.52 -0.10 0.11 | 0.00 0.24 | -1.30 -1.31", "O2 | 1.01 1.09 1.79 | 0.25 -0.11 0.43 | 0.00 0.04 | -1.31 -1.30", "In1 | 2.60 -0.82 1.06 | -0.19 0.31 0.13 | 0.00 0.06 | 1.86 1.94", "In2 | -0.19 -3.02 1.21 | -0.01 -0.01 0.00 | 0.00 0.00 | 2.01 2.01", "In3 | -0.12 -0.35 -1.99 | 0.03 -0.02 -0.30 | 0.00 0.12 | 2.00 1.88", "In4 | 2.06 -3.01 -1.50 | 0.00 0.03 0.04 | 0.00 0.00 | 2.00 2.00", "In6 | -0.41 2.64 1.32 | 0.24 -0.21 0.04 | 0.00 0.01 | 1.95 1.97", "In7 | -2.87 -0.08 1.28 | 0.04 0.01 0.01 | 0.00 0.00 | 1.94 1.97", "O3 | -3.69 1.18 -0.26 | -0.02 0.00 0.01 | 0.00 0.00 | -1.30 -1.30", "O4 | 1.26 -4.22 0.15 | -0.01 -0.02 0.00 | 0.00 0.00 | -1.30 -1.30", "O5 | 1.31 -1.55 -2.98 | 0.05 -0.05 -0.11 | 0.00 0.01 | -1.30 -1.30", "O6 | 1.18 1.26 -2.57 | 0.04 0.07 -0.15 | 0.00 0.04 | -1.30 -1.30", "In8 | 2.10 2.36 3.78 | -0.02 -0.10 -0.04 | 0.00 0.00 | 1.97 1.97"]}, "curves_in_HSE06": {"columns": "x | Q in u½Å | the cell's energy in eV above its own minimum, of C_O–F_i(+3) | of C_O–F_i(+2). Brackets mark a point that the curve leaves out, as one charge's electrons are changing their state there or before it, and a dash one that wasn't obtained.", "points": ["-0.21 | -1.83 | 2.640 | (1.519)", "-0.16 | -1.42 | 1.433 | (0.312)", "-0.11 | -1.00 | 0.622 | (-0.499)", "-0.08 | -0.70 | 0.280 | (-0.841)", "0.00 | 0.00 | 0.000 | (-1.121)", "0.11 | 0.98 | 0.332 | (-0.789)", "0.22 | 1.97 | 0.953 | (-0.168)", "0.33 | 2.95 | 1.512 | (0.389)", "0.44 | 3.94 | 1.876 | (0.750)", "0.56 | 4.92 | 2.058 | (0.925)", "0.67 | 5.91 | 2.136 | (0.933)", "0.78 | 6.89 | 2.217 | 0.573", "0.89 | 7.87 | 2.412 | 0.164", "1.00 | 8.86 | 2.821 | 0.000", "1.11 | 9.79 | 3.465 | 0.169", "1.20 | 10.60 | 4.256 | 0.610", "1.29 | 11.47 | 5.357 | 1.405", "1.40 | 12.38 | 6.799 | 2.604"]}, "host_crystal": {"primitive_cell_Å": ["5.0785 5.0785 5.0785", "5.0785 -5.0785 -5.0785", "-5.0785 5.0785 -5.0785"], "supercell_matrix": [[-1, 1, 0], [-1, -1, -2], [-1, -2, -1]], "nearest_image_Å": 14.4, "means_over_directions_in_r²SCAN": {"optical_permittivity": 4.31, "static_permittivity": 10.5, "mean_longitudinal_optical_phonon_meV": 70}, "masses_of_one_band_and_valley_in_HSE06": {"electron": {"density_of_states": 0.22, "harmonic_mean": 0.22}, "hole": {"density_of_states": 5.0, "harmonic_mean": 4.4}}}, "notes_on_the_results": {"notes_with_values_in_HSE06_unless_they_name_another_method": ["In C_O–F_i(+3), C has left its site.", "The search for starts, in HSE06 or r²SCAN, met a state well under its own lowest C_O–F_i(+3), at this charge or another, in which the host had rearranged further or another defect had formed. That state wasn't taken as a start.", "In C_O–F_i(+3) an atom has taken another's site.", "In C_O–F_i(+2), C has left its site.", "The search for starts, in HSE06 or r²SCAN, met a state well under its own lowest C_O–F_i(+2), at this charge or another, in which the host had rearranged further or another defect had formed. That state wasn't taken as a start.", "When the search's C_O–F_i(+3), which is 1.42 eV above the lowest, was given an electron, a carrier stayed spread over the cell as it relaxed.", "In HSE06, DD-r²SCAN, HISS and r²SCAN the level lies outside the gap, so one of the two charges would give up its carrier to a band.", "In HSE06, DD-r²SCAN and HISS an atom moves by over 0.6 Å, so one straight vibration describes the change only roughly.", "In DD-r²SCAN the carrier changes its orbital on the defect between the minima. The curves keep to one orbital, so barriers beyond that change are less sure.", "In r²SCAN a curve has a hump between the minima, so the straight line is a poor path, and its barriers, phonon energies and cross-sections may be far off."]}, "run_times": ["HSE06 relaxation and search for lower electronic states in our DFT code, 4 runs (161 atoms): 28 to 33 s each on one H100.", "HSE06 in our DFT code: both charges' relaxations, the points of both curves, and the searches for lower electronic states (161 atoms): 315 s on one H100.", "HSE06 relaxation of the perfect supercell, and band edges in the primitive cell, in our DFT code (160 atoms): 18 s on one H200.", "HSE06 electron–phonon couplings with the band edges in our DFT code (161 atoms): 175 s on one H100.", "DD-r²SCAN in our DFT code: both charges' relaxations, the points of both curves, and the searches for lower electronic states (161 atoms): 404 s on one H100.", "DD-r²SCAN relaxation of the perfect supercell, and band edges in the primitive cell, in our DFT code (160 atoms): 16 s on one H100.", "HISS in our DFT code: both charges' relaxations, the points of both curves, and the searches for lower electronic states (161 atoms): 370 s on one H100.", "HISS relaxation of the perfect supercell, and band edges in the primitive cell, in our DFT code (160 atoms): 38 s on one H200.", "r²SCAN in our DFT code: both charges' relaxations, the points of both curves, and the searches for lower electronic states (161 atoms): 1,357 s on 32 vCPUs (Intel Xeon 6975P-C).", "r²SCAN relaxation of the perfect supercell, and band edges in the primitive cell, in our DFT code (160 atoms): 84 s on 32 vCPUs (Intel Xeon)."]}